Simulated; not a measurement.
{"material": "amorphous Ta₅₂Ti₂₁Ge₂₀Hf₇ oxide", "nominal_atomic_percent": {"Ge": 6.13, "Hf": 2.15, "O": 69.33, "Ta": 15.95, "Ti": 6.44}, "how_its_cells_were_made": "The learned potential PET-MAD-S 1.6 cooled 6 melts of about 100 atoms (starting temperature 4000 to 4400 K) at 89 to 97 K/ps, with its pressure corrected to DFT's, to 45% of their starting temperature, and then to 300 K in a few ps. VASP, in r²SCAN+rVV10 without spin, then relaxed each glass's atoms and volume at 0 K. Springs kept the hot anions from pairing. So fast a quench leaves more disorder than a real glass has, and the composition may really crystallise or unmix.", "cell": "Number 5 of 5. One cell's values scatter about the glass's.", "atoms_in_the_cell": {"Ge": 7, "Hf": 2, "O": 70, "Ta": 16, "Ti": 6}, "structure": {"method": "A learned potential's quench, last relaxed in r²SCAN+rVV10 by our DFT code.", "cubic_cell_side_angstrom": 11.335, "positions_angstrom": {"Ge": [[4.14, 0.72, 1.8], [3.87, 3.4, 3.53], [11.29, 2.29, 3.32], [1.57, 7.37, 4.1], [6.81, 10.66, 1.24], [5.76, 7.97, 2.31], [10.96, 0.76, 7.84]], "Hf": [[10.05, 10.5, 2.66], [10.59, 9.11, 5.84]], "O": [[3.08, 7.5, 7.91], [7.15, 7.97, 3.36], [1.06, 8.74, 6.71], [4.79, 8.4, 10.27], [9.07, 3.8, 3.11], [1.28, 0.42, 8.46], [8.01, 0.75, 10.83], [8.23, 6.96, 10.67], [10.45, 10.82, 6.84], [7.74, 1.49, 7.87], [2.65, 6.91, 5.46], [3.51, 2.29, 2.27], [5.48, 9.58, 1.75], [2.38, 9.0, 4.28], [1.41, 4.69, 6.9], [5.7, 5.56, 10.2], [1.84, 9.75, 10.46], [11.06, 3.49, 4.64], [4.73, 8.38, 5.94], [3.79, 6.34, 0.84], [10.58, 10.8, 0.45], [7.55, 9.69, 11.27], [0.42, 7.48, 0.64], [10.0, 0.89, 9.32], [3.62, 11.18, 3.22], [3.11, 0.25, 0.49], [1.14, 10.84, 2.14], [9.95, 8.69, 10.4], [1.62, 4.57, 0.24], [2.25, 7.07, 10.28], [4.74, 4.63, 2.65], [9.57, 2.92, 0.29], [7.02, 4.28, 1.02], [5.8, 0.78, 1.28], [8.81, 3.92, 9.03], [8.88, 6.27, 1.91], [6.42, 2.7, 10.01], [1.82, 6.44, 2.67], [11.24, 7.55, 4.47], [5.06, 2.93, 4.77], [0.87, 1.58, 11.07], [5.68, 3.63, 7.71], [0.17, 3.76, 9.48], [9.25, 9.26, 4.25], [3.45, 4.61, 8.77], [7.02, 7.58, 8.6], [8.14, 10.87, 2.3], [10.2, 6.46, 9.09], [3.36, 9.96, 8.08], [0.44, 3.18, 1.96], [10.09, 4.84, 6.68], [4.5, 7.35, 3.34], [8.65, 9.88, 8.75], [2.68, 10.89, 5.91], [11.27, 2.23, 6.93], [10.34, 5.23, 0.32], [10.1, 1.12, 3.08], [9.44, 7.97, 7.01], [6.19, 6.88, 1.01], [6.26, 5.83, 5.19], [2.48, 3.87, 4.46], [7.77, 3.63, 5.66], [9.72, 8.53, 1.85], [1.3, 1.5, 4.29], [3.92, 1.57, 8.95], [4.31, 3.65, 11.23], [4.23, 5.23, 6.28], [2.67, 2.04, 6.66], [8.95, 6.17, 4.56], [0.12, 10.37, 4.31]], "Ta": [[3.11, 8.56, 9.59], [8.14, 2.14, 9.42], [1.36, 3.1, 5.9], [9.1, 10.6, 10.43], [8.87, 7.95, 8.77], [2.87, 8.92, 6.38], [9.32, 4.46, 5.03], [5.93, 4.1, 5.94], [1.93, 10.95, 4.06], [8.82, 4.37, 1.38], [9.9, 7.22, 0.41], [5.2, 5.03, 0.82], [4.73, 3.21, 9.38], [1.93, 6.29, 0.73], [1.27, 11.15, 0.27], [0.13, 3.32, 11.32]], "Ti": [[4.7, 6.84, 5.07], [10.29, 4.76, 8.51], [8.88, 7.65, 3.41], [2.9, 5.63, 7.45], [6.37, 7.19, 10.31], [2.9, 0.54, 7.76]]}}, "density": {"method": "The volume that VASP's r²SCAN+rVV10 gave after the learned potential's quench.", "known_error": "It was 4% from the measured density (root mean square) in 45 oxide glasses and dense films.", "g_per_cm3": 5.89}, "thermal_conductivity": {"method": "Calculated by the harmonic theory of Allen and Feldman, in r²SCAN+rVV10 without spin, by our plane-wave PAW DFT code. That relaxed the cell's atoms again at its volume, to 0.003 eV/Å, and found its force constants by perturbation theory, at 500 eV and Γ. They were interpolated to 4×4×4 wavevectors, with the long-ranged forces of the Born charges. A mode's diffusivity sums its couplings to the others by the heat flux, and we gave that sum's delta function a Gaussian's standard deviation of 1.1 meV, which is four spacings of the lower half of the modes. The modes have Bose–Einstein statistics, and the structure is frozen at every temperature. Anharmonicity, the long free paths of sound waves, any electrons' heat and a film's interfaces are left out.", "known_error": "It usually reads low, and it failed its check on films. For about 55 bulk oxide glasses at room temperature, it gave a median 0.8 of the measured value, and 0.65 to 1.1 for eight in ten. About a quarter of those were measured as diffusivities, which we multiplied by our own heat capacities. For 19 oxide and nitride films the median was 0.8 too, but that range was 0.5 to 1.6, and it predicted the changes between one laboratory's films no better than assuming none. In–Zn and In–Ga–Zn oxides read 0.45 to 0.75, and no oxide of Hf or Zr could be checked. Other temperatures are nearly unchecked, and the cold values can be much lower still, as Si₃N₄'s was at 100 K.", "at_300_k_w_per_m_k": 0.596, "along_x_y_and_z_at_300_k_w_per_m_k": [0.578, 0.585, 0.625], "by_temperature_w_per_m_k": {"100 K": 0.313, "150 K": 0.417, "200 K": 0.494, "250 K": 0.552, "300 K": 0.596, "400 K": 0.656, "500 K": 0.692, "600 K": 0.715}}, "dielectric_response": {"method": "Perturbation theory in r²SCAN+rVV10 by our DFT code, on a shifted 2×2×2 mesh, with the ions' part from the harmonic modes at Γ. One soft mode can dominate that part in a cell.", "known_error": "These weren't themselves checked against measurements. In 356 oxide cells both constants were a median 2% above those of a method in VASP, whose static constant erred by about 25% against measured oxides. That one was 1.6 to 1.8 times too high for five of nine films with much La or Zr, and only 0.4 to 0.6 of the four highest measured constants, those of Nb₂O₅, SrTa₂O₆, LaLuO₃ and a bismuth borate.", "electronic_dielectric_constant": 3.82, "static_dielectric_constant": 12.7, "mean_born_charges_e": {"Ge": 3.77, "Hf": 5.3, "O": -2.27, "Ta": 5.91, "Ti": 4.6}}, "notes_on_the_results": {"remarks": ["One melt gave no relaxation. The relaxation stalled."]}, "run_times": ["r²SCAN+rVV10 relaxation, perturbation theory with a field and Allen–Feldman sums in our DFT code (101 atoms): 624 s on 16 vCPUs (AMD EPYC)."]}